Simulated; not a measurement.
{"formula": "Y3Zn2Ga", "space_group": "P4/mmm", "property": "Bader charges", "method": {"name": "r²SCAN, with Bader's analysis of the density", "program": "our DFT code", "known_error": "In our tests on over 100 crystals, our DFT code's and VASP's mean charges of an element differed by 0.01 e in the median, and by about 0.3 e at most, in perchlorates, where our DFT code's match a calculation with all the electrons."}, "notes": ["A Bader charge is not an oxidation state: in a salt it's usually smaller, and in an alloy it also counts how the atoms share the space.", "Our own script averages the atoms' charges, and gives any maximum of the density on a bond between two like atoms of a non-metal or metalloid to those atoms.", "Electrons between the atoms, as in an electride, count as an atom's unless the density has a maximum there."], "caution": "The crystal's structure or ground state is in some doubt; see the notes after the results.", "structure": {"cell": {"a": 3.562, "c": 10.732}, "sites": [["Y", "1a", 0, 0, 0], ["Y", "2g", 0, 0, 0.3319], ["Zn", "2h", 0.5, 0.5, 0.1633], ["Ga", "1d", 0.5, 0.5, 0.5]], "relaxed_in": "r²SCAN", "starting_structure": "a calculated one from the Alexandria database"}, "values": {"mean_charges_e": {"Y": 1.48, "Zn": -1.43, "Ga": -1.56}, "mean_basin_volumes_Å3": {"Y": 17.5, "Zn": 27.2, "Ga": 29.3}}, "ground_state": {"method": "r²SCAN", "program": "our DFT code", "energy_above_hull_meV_per_atom": 32, "magnetic_order": "none"}, "notes_on_the_results": {"notes": ["The remaining notes are on the crystal's structure and ground state.", "Another structure of this formula, one from Alexandria in space group P-3m1, lies 11 meV per atom below the crystal."]}, "run_times": {"this_property": ["Our DFT code, r²SCAN single point with Bader charges (6 atoms, 600 k-points): 11 s on 4 vCPUs (AMD EPYC)."]}}